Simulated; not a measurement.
{"formula": "La2Mg4NiPt", "space_group": "Amm2", "property": "Bader charges", "method": {"name": "r²SCAN, with Bader's analysis of the density", "program": "our DFT code", "known_error": "In our tests on over 100 crystals, our DFT code's and VASP's mean charges of an element differed by 0.01 e in the median, and by about 0.3 e at most, in perchlorates, where our DFT code's match a calculation with all the electrons."}, "notes": ["Sites are numbered by element in the order of the structure's list, and are given only where an element's atoms differ by 0.05 e or more.", "A Bader charge is not an oxidation state: in a salt it's usually smaller, and in an alloy it also counts how the atoms share the space.", "Our own script averages the atoms' charges, and gives any maximum of the density on a bond between two like atoms of a non-metal or metalloid to those atoms.", "Electrons between the atoms, as in an electride, count as an atom's unless the density has a maximum there.", "The values leave out spin–orbit coupling."], "structure": {"cell": {"a": 8.291, "b": 4.296, "c": 10.303}, "sites": [["La", "2a", 0, 0, 0], ["La", "2b", 0.5, 0, 0.1167], ["Mg", "4c", 0.1914, 0, 0.7128], ["Mg", "4c", 0.3009, 0, 0.3991], ["Ni", "2a", 0, 0, 0.277], ["Pt", "2b", 0.5, 0, 0.8314]], "relaxed_in": "r²SCAN", "starting_structure": "a calculated one from the Open Quantum Materials Database"}, "values": {"mean_charges_e": {"La": 1.13, "Mg": 0.98, "Ni": -2.92, "Pt": -3.26}, "charges_of_unlike_sites_e": {"La1": 1.02, "La2": 1.23, "Mg1": 1.04, "Mg2": 0.92}, "mean_basin_volumes_Å3": {"La": 26.6, "Mg": 12.4, "Ni": 37.9, "Pt": 42.7}}, "ground_state": {"method": "r²SCAN", "program": "our DFT code", "energy_above_hull_meV_per_atom": 3, "magnetic_order": "none"}, "run_times": {"this_property": ["Our DFT code, r²SCAN single point with Bader charges (8 atoms, 480 k-points): 46 s on 4 vCPUs (AMD EPYC)."]}}